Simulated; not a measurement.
{"formula": "CmIO5", "space_group": "C2/c", "property": "electric field gradients and quadrupole couplings", "method": {"name": "r²SCAN", "program": "dft", "known_error": "In our tests on 74 crystals, none a known magnet or with a U, 83 quadrupole couplings lay typically 10% from the measured ones, but small ones can be far off, and in four salts with nearly degenerate d orbitals Fe's Mössbauer splittings were mostly 1.6 to 3 times too large."}, "notes": ["The gradients are for atoms at rest. Vzz is the tensor's principal value of largest size. A coupling is the size of eQVzz/h, for the isotope's tabulated quadrupole moment Q (Stone, IAEA, INDC(NDS)-0833, 2021). A site's number counts its element's sites in the structure's order.", "Spin–orbit coupling is left out, which can move the gradients at and beside Cm and I. In our tests it moved some heavy elements' by next to nothing, and Bi's in Bi₂Se₃ by over half.", "The gradients are those of the magnetic state, whose order, uneven filling of the orbitals or slight distortion can give a site a gradient or an asymmetry that the structure's symmetry forbids. Where it makes a site's atoms differ, the largest is given. An NQR line leaves out the hyperfine field of that order, which would split it.", "The remaining notes are on the crystal's structure and ground state.", "Rough estimates, from structures that learned potentials relaxed, put some other structures of this formula higher, and DFT didn't calculate them.", "Nearly all the compounds of Cm from which the hull is built are copies of like elements' compounds, so a missing competing phase is likelier than usual.", "The gap in r²SCAN is typically 20 to 30% too narrow, by our tests.", "With spin–orbit coupling a gap in r²SCAN is usually too narrow, so it needn't be nearer the real one than the gap without.", "r²SCAN can choose the wrong magnetic order, or give one to a crystal that really has none."], "values": {"sites": {"Cm": {"Vzz_1e21_V_per_m2": null}, "I": {"Vzz_1e21_V_per_m2": 28.1, "asymmetry": 0.5, "Vzz_axis": "towards a neighbouring O", "isotope": "127I", "quadrupole_coupling_size_MHz": 468, "highest_NQR_line_MHz": 134}, "O1": {"Vzz_1e21_V_per_m2": 16.2, "asymmetry": 0.64, "isotope": "17O", "quadrupole_coupling_size_MHz": 10.0, "highest_NQR_line_MHz": 2.81}, "O2": {"Vzz_1e21_V_per_m2": 15.0, "asymmetry": 0.4, "isotope": "17O", "quadrupole_coupling_size_MHz": 9.29, "highest_NQR_line_MHz": 2.71}, "O3": {"Vzz_1e21_V_per_m2": 17.3, "asymmetry": 0.13, "isotope": "17O", "quadrupole_coupling_size_MHz": 10.7, "highest_NQR_line_MHz": 3.21}}}, "structure": {"cell": {"a": 9.01, "b": 6.524, "c": 7.677, "beta": 115.3}, "sites": [["Cm", "4e", 0, 0.4602, 0.25], ["I", "4a", 0, 0, 0], ["O", "4e", 0, 0.0787, 0.25], ["O", "8f", 0.0088, 0.2839, 0.9711], ["O", "8f", 0.2225, 0.0126, 0.6138]], "relaxed_in": "r²SCAN", "starting_structure": "a guess, made by putting other elements into another crystal's structure, with its cell estimated from like compounds, by learned potentials and a fit to DFT's volumes"}, "ground_state": {"method": "r²SCAN", "program": "dft", "energy_above_hull_meV_per_atom": 24, "magnetic_order": "antiferromagnetic"}, "notes_on_the_results": {"notes": ["In 10²¹ V/m², Vzz comes out as −7.28 (asymmetry 0.42) at Cm. That isn't given as a value, since the f shell may be partly filled, and this calculation can't be relied on for which of its orbitals are filled.", "By Löwdin's projections, I's p orbital along the axis of Vzz holds 0.83 electrons, and the two across it 0.80 each on average. These counts move charge from anions to cations, so they compare only between sites with like neighbours, and to about 0.03 electron. In our tests an imbalance of under 0.2 electron followed the gradient poorly."]}, "run_times": {"this_property": ["r²SCAN single point with electric field gradients (14 atoms, 192 k-points, spin-polarised): 47 s on 16 vCPUs (Intel Xeon).", "r²SCAN single point (14 atoms, 192 k-points, spin-polarised): 64 s on 16 vCPUs (Intel Xeon).", "Together these used 30 vCPU-minutes."]}}